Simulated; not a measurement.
{"title": "Rh dissolved in Ti", "series": ["Guests in Ti, between the sites", "Guests in Ti, on the host's site", "Rh in elemental metals, between the sites", "Rh in elemental metals, on the host's site"], "method": "Plane-wave PAW DFT in our DFT code, in a neutral periodic cell of the ideal crystal, of fixed size, at 0 K, with no zero-point energy or spin–orbit coupling. The learned potential PET-OMat-S 1.0 proposed starting structures, and gives none of the values. r²SCAN relaxed them with quicker settings: a 2×2×2 k-mesh, a smearing of 0.2 eV, coarser grids, larger cores for a host's late metals, and plane waves that fade out around 390 eV. r²SCAN's energies are single points at those structures, on a 6×6×5 mesh (interpolated from a coarser one) with that cutoff at 450 eV and a search for lower electronic and magnetic states, and are extrapolated from a smearing of 0.1 eV to none. PBEsol, RPBE and optB86b-vdW gave single points on the coarse mesh, with spin only where r²SCAN has moments and with those structures stretched to each one's own lattice, and take r²SCAN's correction for the mesh.", "definitions": "A solution energy is that of putting one guest atom in the crystal, and is positive where that costs energy. The guest comes from face-centred cubic Rh. A removed host atom joins the host. A relaxation volume is by how much the defect would swell the crystal at a fixed shape (which the bulk modulus also assumes), from the cell's pressure. The strain energy is roughly what that swelling would take off the solution energy, and hasn't been taken off. A route's highest saddle includes the making of any vacancy, and so is its activation energy in equilibrium, along its easiest direction. Routes and sites that aren't listed aren't compared, and may be lower.", "known_errors": "These solution energies haven't been checked against measurements. Fast diffusers' activation energies in Ti and Zr were on average 24% off the measured ones. That misses our mark for the values. In metals, solutes' activation energies by vacancies were on average 6% off the measured ones, and their differences 74%. That misses our mark for the differences. In tests, a final mesh 1.6 times as dense moved 9 solution energies by 0.03 eV on average (0.9% of their size, and 0.06 eV at most). Cells of twice the size moved 15 solution energies by 0.05 eV on average (1.4% of their size, and 0.19 eV at most). VASP in our DFT code's place moved 9 solution energies by 0.01 eV on average (0.3% of their size, and 0.03 eV at most).", "doubts": ["Some of these results are doubtful; see the notes after them."], "host": {"name": "Ti", "structure": "hexagonal close-packed", "space_group": "P6_3/mmc (194)", "r²SCAN lattice constants, Å": [2.936, 2.936, 4.639], "r²SCAN bulk modulus, GPa": 117, "supercell": "96 sites, at least 11.74 Å from their images"}, "sites": {"on the Ti site": {"solution energy, eV": {"r²SCAN": -0.93, "PBEsol": -0.9, "RPBE": -0.88, "optB86b-vdW": -0.93}, "agreement": "r²SCAN, PBEsol, RPBE and optB86b-vdW put it from -0.93 to -0.88 eV, a spread of 5% of r²SCAN's value.", "in r²SCAN": {"guest's nearest atoms' distances, Å": {"Ti": [2.79, 2.79, 2.8, 2.82, 2.83, 2.84, 2.91, 2.91, 2.92, 2.93, 2.95, 2.96]}, "guest's moment, μB": 0.0, "relaxation volume, Å³": -6.1, "those distances in the perfect crystal, Å": {"Ti": [2.87, 2.87, 2.87, 2.87, 2.87, 2.87, 2.94, 2.94, 2.94, 2.94, 2.94, 2.94]}, "guest's distance from the site, Å": 0.04, "largest move of a host atom, Å": 0.07, "strain energy of the fixed cell, eV": 0.01, "atoms around the guest (x y z from it, Å)": "Ti 1.42 -0.81 -2.26; Ti -1.45 -0.79 -2.24; Ti -0.02 1.68 -2.25; Ti -1.45 -0.79 2.29; Ti 1.42 -0.81 2.31; Ti -0.02 1.67 2.30; Ti 1.40 -2.55 0.03; Ti -1.42 -2.54 0.03; Ti 2.91 0.08 0.03; Ti 1.50 2.52 0.03; Ti -1.54 2.52 0.03; Ti -2.96 0.09 0.03"}}, "added, as an interstitial": {"solution energy, eV": {"r²SCAN": 0.42, "PBEsol": 0.54, "RPBE": 0.66, "optB86b-vdW": 0.55}, "agreement": "r²SCAN, PBEsol, RPBE and optB86b-vdW put it from 0.42 to 0.66 eV, a spread of 57% of r²SCAN's value.", "in r²SCAN": {"form": "The guest lies off the sites, 0.92 Å from the nearest. Empty or shared site: Ti (0.9 Å from the guest). An atom of Ti (2.3 Å from the guest) lies off the sites, 2.12 Å from an atom of Ti.", "guest's nearest atoms' distances, Å": {"Ti": [2.31, 2.34, 2.47, 2.7, 2.7, 2.83, 2.9, 2.9]}, "guest's moment, μB": 0.0, "relaxation volume, Å³": 15.4, "atoms around the guest (x y z from it, Å)": "Ti -0.85 -2.15 0.00; Ti 0.89 2.16 0.00; Ti 2.41 -0.53 0.00; Ti -0.73 1.09 -2.36; Ti -0.73 1.09 2.36; Ti -2.12 1.88 0.00; Ti 0.81 -1.48 2.35; Ti 0.81 -1.48 -2.36; Ti 2.24 1.10 -2.30; Ti 2.24 1.10 2.30; Ti 1.15 -3.27 0.00", "strain energy of the fixed cell, eV": 0.05}}}, "compared": {"lowest of these sites": {"r²SCAN": "Ti site", "PBEsol": "Ti site", "RPBE": "Ti site", "optB86b-vdW": "Ti site"}, "each route's highest saddle over the guest on its lowest site, eV": {"as an interstitial": {"r²SCAN": 1.7, "PBEsol": 1.78, "RPBE": 1.77, "optB86b-vdW": 1.78}, "by vacancies": {"r²SCAN": 2.83, "PBEsol": 2.72, "RPBE": 2.53, "optB86b-vdW": 2.65}}, "lowest of these routes": {"r²SCAN": "as an interstitial", "PBEsol": "as an interstitial", "RPBE": "as an interstitial", "optB86b-vdW": "as an interstitial"}}, "notes_on_the_results": {"doubts": ["The route by vacancies has doubts, which its own record lists."]}, "run_times": ["r²SCAN relaxation of the perfect supercell, in our DFT code (96 atoms): 96 s on 16 vCPUs (AMD EPYC).", "r²SCAN single points at the full cutoff, on the fine mesh with a search for lower electronic states, and on the coarse mesh, in our DFT code (96 atoms): 703 s on 16 vCPUs (AMD EPYC).", "single points in PBEsol, RPBE, optB86b-vdW, in our DFT code (96 atoms): 159 s on 8 vCPUs (AMD EPYC).", "relaxations of a reference crystal or molecule in each functional, in our DFT code, 4 runs (1 to 2 atoms): 6 to 13 s each on 8 vCPUs (AMD EPYC).", "a search for single sites' forms with the learned potential PET-OMat-S 1.0, which only proposes structures (96 atoms): 73 s on 4 vCPUs (AMD EPYC).", "r²SCAN relaxations of one site, in our DFT code (96 atoms): 283 s on 8 vCPUs (Intel Xeon 6975P-C).", "r²SCAN single points at the full cutoff, on the fine mesh with a search for lower electronic states, and on the coarse mesh, in our DFT code, 6 runs (96 to 97 atoms): 39 to 71 s each on one H100.", "single points in PBEsol, RPBE, optB86b-vdW, in our DFT code, 2 runs (96 to 97 atoms): 11 to 76 s each on one H100.", "a search for forms and paths with the learned potential PET-OMat-S 1.0, which only proposes structures (97 atoms): 301 s on 8 vCPUs (AMD EPYC).", "a stretch of the search for the lowest path, which is many r²SCAN relaxations and elastic bands, in our DFT code (97 atoms): 442 s on one H100."]}